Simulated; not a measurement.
{"formula": "YMgPt2Ge2", "space_group": "P-3m1", "property": "relaxed structure and formation energy", "method": {"name": "r²SCAN", "program": "our DFT code", "known_error": "On alloys and other crystals with few anions or none in our tests, it missed measured formation enthalpies by 0.05 eV per atom and volumes by 1.5% on average. Its competing phases and elements may have used any of our builds. Put on one zero, their energies agreed within 0.13 meV per atom in nine of ten, but about one magnetic run in fifty ended in another state."}, "notes": ["The values with spin–orbit coupling rest on a further run, with no atom moved. All the others leave it out. In our tests on six compounds, our DFT code and VASP differed by 0.01 eV per atom on average in the coupling's effect on the formation energy.", "The hull is built from a list of measured and predicted phases of these elements, in the same method. Most of those were relaxed by a learned potential and then loosely by DFT, which in a few left the potential's cell as it was.", "In our tests the cohesive energies of 22 transition metals missed by 0.4 eV per atom on average, and a compound carries its elements' errors in proportion.", "The states at the Fermi level are averaged over about 0.1 eV.", "The formation energy is relative to hcp Y (ferromagnetic in r²SCAN, unlike the real metal; the moments lower that metal by about 40 meV per Y atom), hcp Mg, fcc Pt and diamond Ge.", "Our list of phases has no other structure of this formula, so none was compared."], "structure": {"cell": {"a": 4.316, "c": 6.779}, "sites": [["Y", "1a", 0, 0, 0], ["Mg", "1b", 0, 0, 0.5], ["Pt", "2d", "1/3", "2/3", 0.2926], ["Ge", "2d", "1/3", "2/3", 0.7165]], "relaxed_in": "r²SCAN", "before_relaxation": {"source": "a guess, made by putting other elements into a known structure and scaling its cell", "space_group": "P-3m1", "cell": {"a": 4.232, "c": 7.119}, "sites": [["Y", "1a", 0, 0, 0], ["Mg", "1b", 0, 0, 0.5], ["Pt", "2d", "1/3", "2/3", 0.3442], ["Ge", "2d", "1/3", "2/3", 0.7109]]}}, "values": {"formation_energy_eV_per_atom": -0.925, "energy_above_hull_meV_per_atom": 18, "cohesive_energy_eV_per_atom": 5.08, "band_gap_eV": 0.0, "states_at_fermi_level_per_eV_per_atom": 0.38, "unenhanced_sommerfeld_coefficient_mJ_per_K2_per_mol_of_atoms": 0.89, "density_g_per_cm3": 9.85, "volume_Å3_per_atom": 18.23, "magnetic_order": "none", "formation_energy_with_spin_orbit_eV_per_atom": -0.909, "band_gap_with_spin_orbit_eV": 0.0, "states_at_fermi_level_with_spin_orbit_per_eV_per_atom": 0.39, "dimensions_of_bonding": 3, "is_polar": false, "nearest_neighbours_Å": {"Pt–Ge": 2.49, "Mg–Pt": 2.86, "Y–Ge": 3.15}, "neighbours": {"Y": "6 Ge at 3.15 Å, 6 Pt at 3.19 Å and 2 Mg at 3.39 Å", "Mg": "6 Pt at 2.86 Å, 6 Ge at 2.89 Å and 2 Y at 3.39 Å", "Pt": "4 Ge (3 at 2.49 and 1 at 2.87 Å), 3 Mg at 2.86 Å and 3 Y at 3.19 Å", "Ge": "4 Pt (3 at 2.49 and 1 at 2.87 Å), 3 Mg at 2.89 Å and 3 Y at 3.15 Å"}, "shortest_distances_of_other_pairs_Å": {"Pt–Pt": 3.76, "Ge–Ge": 3.85}, "lowest_mixture_of_other_formulas": [{"formula": "MgPtGe", "space_group": "P-62c", "share_of_atoms": 0.5, "formation_energy_eV_per_atom": -0.65, "structure_is_from": "our own calculations"}, {"formula": "YPtGe", "space_group": "Pmmn", "share_of_atoms": 0.5, "formation_energy_eV_per_atom": -1.237, "structure_is_by_analogy": true}], "energy_above_that_mixture_meV_per_atom": 18}, "notes_on_the_results": {"notes": ["DFT reaches this structure both by itself and after a learned potential has taken the relaxation's first steps. No distortion of lower symmetry was looked for, except any that an order of spins or orbitals brings, so the crystal may be unstable against one.", "No lower state came from starting with parallel spins."]}, "run_times": {"relaxation_and_ground_state": ["The learned potential PET-MAD, first guess at the structure, which DFT may not use (6 atoms): 13 s on 4 vCPUs (AMD EPYC).", "Our DFT code, r²SCAN single point, 6 runs (6 atoms): from 7 s (384 k-points, light settings) to 13 s (384 k-points, spin-polarised, light settings) on 4 vCPUs (AMD EPYC), summing to 61 s.", "Our DFT code, r²SCAN relaxation, 2 runs (6 atoms): 16 s (196 k-points, 7 steps) and 17 s (450 k-points, 5 steps) on 4 vCPUs (AMD EPYC).", "Our DFT code, r²SCAN relaxation (6 atoms, 972 k-points, 4 steps): 10 s on 16 vCPUs (AMD EPYC).", "Our DFT code, r²SCAN single point with band energies (6 atoms, 450 k-points, bands at 254 k-points): 19 s on 4 vCPUs (AMD EPYC).", "Our DFT code, r²SCAN single point with density of states (6 atoms, 240 k-points, 1,920-point k-mesh for the density of states): 11 s on 4 vCPUs (AMD EPYC).", "Our DFT code, r²SCAN+SOC single point with density of states (6 atoms, 240 k-points, 1,920-point k-mesh for the density of states): 15 s on 16 vCPUs (AMD EPYC).", "Together these used 16 vCPU-minutes."]}}